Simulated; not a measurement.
{"formula": "Cs4AuCl3", "space_group": "Cmmm", "property": "effective masses", "method": {"name": "r²SCAN+rVV10 without spin–orbit coupling or phonons, as the bare bands' conductivity masses, averaged over each edge's carriers at 300 K", "program": "The DFT code and BoltzTraP2 26.3.1", "known_error": "We have no test on bands as narrow as its holes', whose masses depend strongly on the functional, and whose real carriers often hop as small polarons, while in our tests the electrons' masses of 12 semiconductors were 8% off HSE06's."}, "notes": ["A carrier's mass is the harmonic mean over directions.", "The distance to the next band is the least at one k-point, among the states within 0.1 eV of the edge.", "Spin–orbit coupling on its heavy atoms can change the masses markedly.", "Coordinates of k are in the reciprocal axes of the conventional cell.", "The remaining notes are on the crystal's structure and ground state.", "In our tests on compounds of Rh, Ir, Pd, Pt or Au with oxygen or a halogen, the gap in r²SCAN+rVV10 was typically 30 to 50% narrower than HSE06's, which may itself be too wide."], "structure": {"cell": {"a": 9.898, "b": 13.951, "c": 4.917}, "sites": [["Cs", "4g", 0.2427, 0, 0], ["Cs", "4j", 0, 0.2468, 0.5], ["Au", "2c", 0.5, 0, 0.5], ["Cl", "2d", 0, 0, 0.5], ["Cl", "4e", 0.25, 0.25, 0]], "relaxed_in": "r²SCAN+rVV10", "starting_structure": "a calculated one from the Alexandria database"}, "values": {"electron_mass_mₑ": 0.79, "electron_masses_by_direction_mₑ": {"along c": 0.57, "along a": 0.61, "along b": 2.6}, "electron_density_of_states_mass_mₑ": 1.4, "effective_density_of_conduction_states_at_300_K_per_cm3": 4e+19, "conduction_bottom_at": "zone-boundary point k = (0.5, 0.5, 0)", "distance_to_the_next_conduction_band_eV": 0.42, "hole_mass_mₑ": 4.3, "hole_masses_by_direction_mₑ": {"along c": 2.0, "along b": 7.6, "along a": 17}, "hole_density_of_states_mass_mₑ": 5.3, "effective_density_of_valence_states_at_300_K_per_cm3": 3e+20, "valence_top_at": "zone-boundary point k = (0.5, 0.5, 0.5)", "distance_to_the_next_valence_band_eV": 0.98}, "ground_state": {"method": "r²SCAN+rVV10", "program": "dft", "energy_above_hull_meV_per_atom": 60, "magnetic_order": "none"}, "run_times": {"this_property": ["r²SCAN+rVV10 single point with band energies, 2 runs (8 atoms, 32 k-points): 13 s (bands at 9 k-points) and 16 s (bands at 33 k-points) on 4 vCPUs.", "r²SCAN+rVV10 single point with band energies, 4 runs (8 atoms, 32 k-points): from 10 s (bands at 197 k-points) to 15 s (bands at 320 k-points) on 16 vCPUs (AMD EPYC), summing to 48 s.", "BoltzTraP2, band interpolation and Boltzmann transport (8 atoms, 3 bands, 458 irreducible k-points): 8 s on 4 vCPUs (Intel Xeon).", "Together these used 15 vCPU-minutes."]}}